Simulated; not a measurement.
{"formula": "PdIn", "space_group": "C2/m", "property": "electric field gradients and quadrupole couplings", "method": {"name": "r²SCAN", "program": "our DFT code", "known_error": "In our tests on 74 crystals, 83 quadrupole couplings of various elements lay typically 10% from the measured ones, and within 25% four times in five, though small ones can be far off."}, "notes": ["The gradients are for atoms at rest. Vzz is the tensor's principal value of largest size. A coupling is the size of eQVzz/h, for the isotope's tabulated quadrupole moment Q (Stone, IAEA, INDC(NDS)-0833, 2021). A site's number counts its element's sites in the structure's order.", "Spin–orbit coupling is left out, which can move the gradients at and beside In. In our tests it moved some heavy elements' by next to nothing, and Bi's in Bi₂Se₃ by over half."], "caution": "Some of these results are doubtful; see the notes after them.", "structure": {"cell": {"a": 13.179, "b": 4.425, "c": 7.583, "beta": 122.38}, "sites": [["Pd", "2a", 0, 0, 0], ["Pd", "4i", 0.1065, 0, 0.4467], ["Pd", "4i", 0.2594, 0, 0.2695], ["In", "2d", 0, 0.5, 0.5], ["In", "4i", 0.1499, 0, 0.8493], ["In", "4i", 0.372, 0, 0.7567]], "relaxed_in": "r²SCAN", "starting_structure": "a calculated one from the Alexandria database"}, "values": {"sites": {"Pd1": {"Vzz_1e21_V_per_m2": -7.53, "asymmetry": 0.76, "isotope": "105Pd", "quadrupole_coupling_size_MHz": 120, "highest_NQR_line_MHz": 33.1}, "Pd2": {"Vzz_1e21_V_per_m2": -4.34, "asymmetry": 0.57, "isotope": "105Pd", "quadrupole_coupling_size_MHz": 69.2, "highest_NQR_line_MHz": 19.7}, "Pd3": {"Vzz_1e21_V_per_m2": -4.03, "asymmetry": 0.38, "isotope": "105Pd", "quadrupole_coupling_size_MHz": 64.3, "highest_NQR_line_MHz": 18.8}, "In1": {"Vzz_1e21_V_per_m2": 20.8, "asymmetry": 0.61, "Vzz_axis": "at 79° to its shortest bond (to Pd)", "isotope": "115In", "quadrupole_coupling_size_MHz": 388, "highest_NQR_line_MHz": 62.7}, "In2": {"Vzz_1e21_V_per_m2": -12.9, "asymmetry": 0.51, "Vzz_axis": "along c (towards a neighbouring Pd)", "isotope": "115In", "quadrupole_coupling_size_MHz": 240, "highest_NQR_line_MHz": 39.2}, "In3": {"Vzz_1e21_V_per_m2": -15.0, "asymmetry": 0.43, "Vzz_axis": "along b", "isotope": "115In", "quadrupole_coupling_size_MHz": 280, "highest_NQR_line_MHz": 46.0}}}, "ground_state": {"method": "r²SCAN", "program": "our DFT code", "energy_above_hull_meV_per_atom": 3, "magnetic_order": "none"}, "notes_on_the_results": {"notes": ["By Löwdin's projections, In1's p orbital along the axis of Vzz holds 0.53 electrons, and the two across it 0.77 each on average; In2's p orbital along the axis of Vzz holds 0.77 electrons, and the two across it 0.61 each on average; In3's p orbital along the axis of Vzz holds 0.80 electrons, and the two across it 0.61 each on average. These counts move charge from anions to cations, so they compare only between sites with like neighbours, and to about 0.03 electron. In our tests such counts followed large changes of a gradient, but not always those of about 10%.", "The gradient at Pd1, Pd2 and Pd3 is what is left of large parts that cancel. In our repeats of gradients over 0.3 × 10²¹ V/m² that passed our other checks, our DFT code's and VASP's sizes differed by over a quarter at 3 of 36 sites of Pd and 12 of 55 of Pt.", "At Pd1, Pd2 and Pd3, a coarser mesh of k-points may change the gradient by up to a quarter, or by 0.04 × 10²¹ V/m² where it is small."]}, "run_times": {"this_property": ["Our DFT code, r²SCAN single point with electric field gradients, 2 runs (10 atoms): 19 s (1,080 k-points) and 31 s (2,400 k-points) on 16 vCPUs (AMD EPYC).", "Our DFT code, r²SCAN single point (10 atoms, 540 k-points): 23 s on 16 vCPUs (Intel Xeon).", "Together these used 19 vCPU-minutes."]}}